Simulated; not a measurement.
{"formula": "GaAl3Sb4", "space_group": "P-43m", "property": "electric field gradients and quadrupole couplings", "method": {"name": "r²SCAN+rVV10", "program": "dft", "known_error": "In our tests on 74 crystals, 83 quadrupole couplings of various elements lay typically 10% from the measured ones, and within 25% four times in five, though small ones can be far off."}, "notes": ["The gradients are for atoms at rest. Vzz is the tensor's principal value of largest size. A coupling is the size of eQVzz/h, for the isotope's tabulated quadrupole moment Q (Stone, IAEA, INDC(NDS)-0833, 2021).", "Spin–orbit coupling is left out, which can move the gradients at and beside Sb. In our tests it moved some heavy elements' by next to nothing, and Bi's in Bi₂Se₃ by over half.", "The remaining notes are on the crystal's structure and ground state.", "Without spin–orbit coupling, a narrow gap in r²SCAN+rVV10 of a compound of Sb, Te, Hg or Tl can be too wide as well as too narrow.", "With spin–orbit coupling a gap in r²SCAN+rVV10 is usually too narrow, so it needn't be nearer the real one than the gap without."], "values": {"sites": {"Ga": {"Vzz_1e21_V_per_m2": 0.0}, "Al": {"Vzz_1e21_V_per_m2": 0.0}, "Sb": {"Vzz_1e21_V_per_m2": 6.49, "asymmetry": 0.0, "Vzz_axis": "along ⟨111⟩ (towards a neighbouring Ga)", "isotope": "121Sb", "quadrupole_coupling_size_MHz": 85.1, "highest_NQR_line_MHz": 25.5}}}, "structure": {"cell": {"a": 6.146}, "sites": [["Ga", "1a", 0, 0, 0], ["Al", "3c", 0, 0.5, 0.5], ["Sb", "4e", 0.2494, 0.2494, 0.2494]], "relaxed_in": "r²SCAN+rVV10", "starting_structure": "an ordered model of a disordered alloy, made by putting other elements into a structure from the Materials Project or the Crystallography Open Database and relaxing it with the learned potential PET-OMat"}, "ground_state": {"method": "r²SCAN+rVV10", "program": "dft", "energy_above_hull_meV_per_atom": 2, "magnetic_order": "none"}, "notes_on_the_results": {"notes": ["Among the atoms of Sb, Vzz lies along 4 different directions.", "By Löwdin's projections, Sb's p orbital along the axis of Vzz holds 1.15 electrons, and the two across it 1.21 each on average. These counts move charge from anions to cations, so they compare only between sites with like neighbours, and to about 0.03 electron. In our tests an imbalance of under 0.2 electron followed the gradient poorly.", "At Al, Vzz is under 0.005 in size, and is counted as zero."]}, "run_times": {"this_property": ["r²SCAN+rVV10 single point with electric field gradients (8 atoms, 256 k-points): 10 s on 4 vCPUs (AMD EPYC).", "r²SCAN+rVV10 single point (8 atoms, 256 k-points): 11 s on 4 vCPUs (AMD EPYC).", "Together these used 84 vCPU-seconds."]}}